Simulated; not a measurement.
{"formula": "Ba2P2Se6", "space_group": "P2_1/c", "property": "point defect", "of": {"defect": "interstitial H"}, "method": {"name": "r²SCAN+rVV10 supercell at one k-point, searched from several starting structures in PBEsol, corrected for its size, and set against HSE06's band edges", "program": "VASP 6.6.1, with our DFT code for the band edges and the permittivity, and pydefect 0.10.1 for the correction", "known_error": "Hydrogen's levels were 0.07 eV from measured ones on average in eight semiconductors, though in wide gaps it came out deep where a shallow state is also seen; formation energies were 0.5 eV off for Schottky and Frenkel pairs, nearly all in halides, and a like calculation of neutral oxygen vacancies was 0.8 eV off."}, "notes": ["Charges from +1 to −3 were calculated, in a supercell of 60 atoms whose images lie 10.6 Å apart. There, at one mean-value k-point, away from Γ, VASP relaxed 19 defect structures with PBEsol, and then, with r²SCAN+rVV10, the best at each charge that the defect held. A relaxation stops, often at its first step in the second functional, once it is predicted to gain under 4 meV more in the first or 8 meV in the second, and that gain is counted. One that runs out of steps may have up to 50 meV left. The size correction (after Kumagai and Oba) uses a static permittivity of 8.8 to 10.3 by axis.", "A charge more negative than −1 would be unusual for this defect, and isn't counted. Its last electrons may be trapped on the host's atoms beside it. Whether a charge more negative than −1 is stable isn't known, since that turns on an energy that this method can't give.", "H₂ is taken as no richer than at 1000 K and 1 bar, and all else is at 0 K.", "Only its likeliest places were calculated, so a lower one may have been missed. Only the nearest neighbours are listed, so longer bonds may be left out. HSE06 often makes so wide a gap too narrow, by a few tenths of an eV or, in the widest, by over 2 eV, so levels may lie further from one edge or both than is given, and one just inside the true gap may be missed. The edges' error also passes into the formation energies of charged states, and of those with a shallow or localised carrier.", "The remaining notes are on the crystal's structure and ground state.", "The gap in r²SCAN+rVV10 is typically 20 to 30% too narrow, by our tests."], "caution": "Some of these results are doubtful; see the notes after them.", "structure": {"cell": {"a": 7.045, "b": 7.857, "c": 12.437, "beta": 123.68}, "sites": [["Ba", "4e", 0.2099, 0.0921, 0.2499], ["P", "4e", 0.1049, 0.6117, 0.0598], ["Se", "4e", 0.1455, 0.2022, 0.9633], ["Se", "4e", 0.2839, 0.7063, 0.9734], ["Se", "4e", 0.3257, 0.5175, 0.2571]], "relaxed_in": "r²SCAN+rVV10", "starting_structure": "a measured one from the Crystallography Open Database"}, "values": {"host_band_gap_eV": 3.13, "stable_charges": [1, -1], "further_charges_may_be_stable": true, "transition_levels": [{"charges": "+1/-1", "above_valence_band_eV": 1.6, "below_conduction_band_eV": 1.53}], "formation_energy_with_fermi_level_at_valence_band_top_eV": {"+1": 0.29, "0": 2.31, "-1": 3.48}, "formation_energy_with_fermi_level_in_mid_gap_eV": 1.86, "growth_for_these_energies": {"favours_the_defect": "most", "chemical_potentials_from_elements_at_0_K_eV": {"H": -0.71}, "in_equilibrium_with": ["H₂ gas at 1000 K and 1 bar"]}, "capture_of_a_carrier": {"charge_before": 0, "captures": "electron", "zero_phonon_line_eV": 1.95, "relaxation_energy_eV": 1.58, "mean_phonon_energy_meV": null, "huang_rhys_factor": null, "classical_barrier_to_nonradiative_capture_eV": null, "emission_peak_if_radiative_eV": null, "emission_width_at_300_K_eV": null}}, "ground_state": {"method": "r²SCAN+rVV10", "program": "our DFT code", "energy_above_hull_meV_per_atom": 0, "magnetic_order": "none"}, "notes_on_the_results": {"notes": ["Aligned by the mean electrostatic potential, HSE06's valence-band top lies 0.33 eV below r²SCAN+rVV10's, and its conduction-band bottom 0.26 eV above r²SCAN+rVV10's, whose gap is 2.54 eV with the supercell's settings. Unless it is said below, a deep level stays put while those edges move, so its depth changes by that edge's shift.", "The level (+1/−1) takes more than one electron at once (negative U), and there the charge 0 lies 0.42 eV higher.", "At a charge of +1, it has 1 Se at 1.51 Å. At a charge of −1, it has 1 P at 1.44 Å. At a charge of −3, it has 1 Se at 1.50 Å, and 2 Se atoms have moved 0.7 Å off their sites.", "At a charge of 0 the defect can capture an electron from the conduction-band bottom, which frees 1.95 eV. The atoms then rearrange, by 10.1 amu^½ Å in mass-weighted distance, and give 1.58 eV to phonons, so the emission peaks at 0.37 eV. Of that relaxation, 0.09 eV is the correction for the cell's size, mostly for the ions' polarisation beyond it. The motion and its forces are only those within the cell. An atom moves by 1.5 Å or more, so that distance is too long if a like site lies nearer. By the forces that set off that motion, the phonons' mean energy is 12 meV, and so the Huang–Rhys factor is 135. That makes the band 0.32 eV wide at half its height in the cold, and 0.68 eV at 300 K. The two states' parabolas cross 0.02 eV up, which is the classical barrier to capture without light. Any error in HSE06's gap passes into these energies. This capture is at the level (0/−1), 1.18 eV above the valence-band top and 1.95 eV below the conduction-band bottom. That isn't among the levels above, since the state at a charge of 0 misses being stable by 0.42 eV where it comes nearest. In that state, with one unpaired electron and 67% of the atoms' spin on one Se and one P, it has 1 Se at 1.49 Å. One pair of parabolas doesn't describe so long a move, so the phonons' energy, the Huang–Rhys factor and the barrier can't be trusted. By these energies so much of what the capture frees goes to phonons that it would hardly give light, so its peak and width are only for information. The electron is taken from its band's edge, though by this method it first traps itself in this crystal, by perhaps 0.25 eV, which would lower the zero-phonon line by as much. In our tests in GaN, this method's emission peaks were 0.15 to 0.9 eV too low.", "These numbers aren't settled, and are only for information. With the Fermi level at the valence-band top, the formation energy came out at 6.85 eV at a charge of −2 and 9.63 eV at −3. Counted from the valence-band top, the runs put the level (−1/−3) at 3.07 eV.", "The remaining notes are on the crystal's structure and ground state.", "Learned potentials relaxed some other structures of this formula and put them higher, and DFT didn't calculate them, so one may still be lower."]}, "run_times": {"this_property": ["Our DFT code, r²SCAN single point, 2 runs (20 atoms): 11 s (24 k-points) and 58 s (72 k-points) on 4 vCPUs (Intel Xeon).", "Our DFT code, r²SCAN single point with band energies, 2 runs (20 atoms, 24 k-points): 19 s (bands at 65 k-points) and 27 s (bands at 55 k-points) on 16 vCPUs (AMD EPYC).", "Our DFT code, r²SCAN single point with band energies, 2 runs (20 atoms): 26 s (24 k-points, bands at 15 k-points) and 27 s (36 k-points, bands at 4 k-points) on 4 vCPUs.", "Our DFT code, HSE06 single point with band energies (20 atoms, 24 k-points, bands at 3 k-points): 3.5 min on 32 vCPUs (AMD EPYC).", "Our DFT code, r²SCAN DFPT Γ-point phonons, permittivity and Born charges with their ground state (20 atoms, 36 k-points, further k-points of its own for the field's response): 2.4 min on 16 vCPUs (AMD EPYC).", "pydefect, finite-size charge corrections, 23 runs: 2 to 3 s each on 4 vCPUs (AMD EPYC), summing to 51 s.", "Its runs, timed or not, include those on the perfect crystal, and any on an element, but not those behind its hull of competing phases."]}}